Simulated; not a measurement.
{"formula": "BaHgGa2Cl8", "space_group": "R-3", "property": "refractive index and optical absorption", "method": {"name": "r²SCAN+rVV10 by independent particles, moved to HSE06's gap, without excitons, local fields, phonons or spin–orbit coupling", "program": "dft", "known_error": "In our tests on 54 crystals with direct gaps over 1.2 eV, it missed the refractive index measured below the gap by 3% on average, while Abbe numbers were about a quarter too high, and absorption near the edge was often only half the measured."}, "notes": ["If p, d or f levels of Hg form a band edge, spin–orbit coupling mixes them, which can brighten a weak or forbidden transition, though not one that parity forbids.", "The onsets share the error of HSE06's gap. In our tests on 31 oxides and halides of Zn, Cd, Ga, In, Ge, Sn or Sb, HSE06's gap was nearly always narrower than the measured one, by 0.55 eV on average.", "Coordinates of k are in the reciprocal axes of the conventional cell.", "The remaining notes are on the crystal's structure and ground state.", "The gap of a halide in r²SCAN+rVV10 is typically 25 to 35% too narrow, by our tests."], "caution": "The crystal's structure or ground state is in some doubt; see the notes after the results.", "structure": {"cell": {"a": 6.661, "c": 27.586}, "sites": [["Ba", "3a", 0, 0, 0], ["Hg", "3b", 0, 0, 0.5], ["Ga", "6c", 0, 0, 0.2395], ["Cl", "6c", 0, 0, 0.1625], ["Cl", "18f", 0.0059, 0.3924, 0.9382]], "relaxed_in": "r²SCAN+rVV10", "starting_structure": "a calculated one from the Alexandria database"}, "values": {"refractive_index_at_long_wavelengths": 1.78, "electronic_permittivity": 3.17, "refractive_index_at_589_nm": 1.82, "refractive_index_at_589_nm_by_polarisation": {"across c": 1.81, "along c": 1.83}, "birefringence_at_long_wavelengths": 0.024, "birefringence_at_589_nm": 0.027, "abbe_number": 30, "onset_of_direct_absorption_at_1_per_μm_eV": 3.66, "onset_above_band_gap_eV": 0.26, "onset_of_direct_absorption_at_10_per_μm_eV": 5.71, "direct_absorption_at_589_nm_per_μm": 0, "efficiency_of_an_ideal_solar_cell_0.5_μm_thick_by_direct_absorption_percent": 0.5}, "ground_state": {"method": "r²SCAN+rVV10", "program": "dft", "energy_above_hull_meV_per_atom": 74, "magnetic_order": "none"}, "notes_on_the_results": {"notes": ["Every transition is moved up by 0.54 eV, which makes the least direct gap 3.56 eV, as in HSE06. The band gap in HSE06 is 3.41 eV, and without phonons nothing is absorbed between the two.", "The transition across r²SCAN+rVV10's least direct gap, at the zone-boundary point k = (0, 0.5, 1), is forbidden or nearly so: its Kane energy 2|p|²/m is under 0.01 eV. The first transition at that point whose mean Kane energy is 1 eV or more lies 2.24 eV higher.", "The polarisations' onsets lie close together: their spread, from where one reaches 1 per μm to where all do, is 0.01 eV.", "Up to 11 eV, the mean ε₂, smoothed by 0.1 eV, has peaks of 0.26 at 4.0 eV, 0.42 at 5.1 eV, 5.4 at 8.5 eV and 3.7 at 9.8 eV.", "The remaining notes are on the crystal's structure and ground state.", "The crystal's relaxation moved far from the starting structure.", "The crystal's strongest bonds, judged by their lengths, formed layers before its relaxation, and now form a three-dimensional network."]}, "run_times": {"this_property": ["HSE06 single point (12 atoms, 32 k-points): 21 s on 16 vCPUs (Intel Xeon).", "r²SCAN+rVV10 single point with independent-particle optics (12 atoms, 49 k-points, 124 bands, k·p interpolation between the k-points): 37 s on 4 vCPUs (Intel Xeon).", "r²SCAN+rVV10 single point with independent-particle optics (12 atoms, 49 k-points, 1 k-point for the optics, 32 empty bands): 37 s on 4 vCPUs (Intel Xeon).", "Together these used 11 vCPU-minutes."]}}